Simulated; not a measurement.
{"formula": "LaCo2Ga2", "space_group": "I4/mmm", "property": "Bader charges", "method": {"name": "r²SCAN, with Bader's analysis of the density", "program": "our DFT code", "known_error": "In our tests on over 100 crystals, our DFT code's and VASP's mean charges of an element differed by 0.01 e in the median, and by about 0.3 e at most, in perchlorates, where our DFT code's match a calculation with all the electrons."}, "notes": ["A Bader charge is not an oxidation state: in a salt it's usually smaller, and in an alloy it also counts how the atoms share the space.", "Our own script averages the atoms' charges, and gives any maximum of the density on a bond between two like atoms of a non-metal or metalloid to those atoms.", "Electrons between the atoms, as in an electride, count as an atom's unless the density has a maximum there.", "The remaining notes are on the crystal's structure and ground state.", "r²SCAN puts the magnetic metals Cr, Fe and Co too low in energy beside many of their compounds, so one that has been made can seem unstable, most of all where that element is among its competing phases.", "r²SCAN can give a metal moments that are too large, or that the real one lacks, and can choose the wrong order."], "structure": {"cell": {"a": 4.243, "c": 9.888}, "sites": [["La", "2a", 0, 0, 0], ["Co", "4d", 0, 0.5, 0.25], ["Ga", "4e", 0, 0, 0.3607]], "relaxed_in": "r²SCAN", "starting_structure": "a calculated one from the Alexandria database"}, "values": {"mean_charges_e": {"La": 1.5, "Co": -0.39, "Ga": -0.37}, "mean_basin_volumes_Å3": {"La": 21.7, "Co": 15.7, "Ga": 18.0}}, "ground_state": {"method": "r²SCAN", "program": "our DFT code", "energy_above_hull_meV_per_atom": 145, "magnetic_order": "antiferromagnetic"}, "run_times": {"this_property": ["Our DFT code, r²SCAN single point with Bader charges (5 atoms, 972 k-points, spin-polarised): 59 s on 4 vCPUs (AMD EPYC)."]}}